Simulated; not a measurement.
{"material": "amorphous SiO₂/largely crystalline HfO₂ with an oxide layer of 75% In and 25% Ge", "family": "dipole layers between amorphous silica and largely crystalline hafnia", "design": {"dopant": "Ge", "codopant": "In", "share": 75}, "added_cations_1e14_per_cm2": {"Ge": 1.81, "In": 5.44}, "method": "Learned potentials made this structure. NEP89 quenched the two films, and PET-MAD relaxed them, and then, with every mass set to 25 u, melted the middle of the stack at 5000 K, held it at 3200 K for 4.5 ps, cooled it to 1400 K in 9 ps and then to 100 K, and relaxed it. r²SCAN at 500 eV (PAW, Γ point, dipole correction) then relaxed it for up to 12 steps, towards 0.12 eV/Å. Atoms tagged 0 stayed where the potentials put them, and those tagged 2 moved as one body. The undoped stacks' and crystalline oxides' values were calculated beforehand in the DFT code, with the same PAW files. A threshold shift is the vacuum step of a blank, which is the same stack with a layer of HfO₂, less this stack's.", "check_against_measurements": "This method missed its check: for six elements, differences between mean shifts were 0.32 V off, where 0.25 was allowed and predicting no change gives 0.44. That supports a large change's direction, and not its size. The other quantities are unchecked. No measured shift was compared for Ge. No measured shift was compared for In.", "limits": "There is no silicon channel, gate metal or fixed charge, and the layer was put at the interface by hand. The potentials have no explicit long-range electrostatics. PET-MAD's energies favour large dipoles more than r²SCAN's do, so it probably exaggerates differences between layers. The slab's free faces can set its gap. The melt's height is fixed by an assumed volume for each oxide, which the added thickness mostly repeats.", "note": "This is one small glass. Its step scatters from glass to glass by 0.6 to 1.2 V, depending on the layer, so only the mean of many is a prediction. A state's shares are as the DFT code divides it among the atoms, and another division would give other shares.", "zero_of_the_shifts": "The blank only adds HfO₂ to HfO₂, which should shift nothing, yet its vacuum step lies 0.26 ± 0.05 V from that of the stack with no layer, for an unknown cause. So the zero of these shifts is unsure by about that much, and those from the blank were mostly more negative than the measured ones. This layer's mean shift is negative from the blank and positive from the stack with no layer, so the calculation doesn't show which way it moves a threshold.", "threshold_shift_of_all_cells_V": {"mean": -0.143, "standard_error": 0.076, "cells": 127, "mean_from_the_stack_with_no_layer": 0.118}, "r2SCAN": {"vacuum_step_hafnia_less_silica_eV": -2.857, "slab_gap_eV": 2.339, "highest_filled_state_shares": {"O": 0.95, "Si": 0.04, "Hf": 0.0, "In": 0.01, "Ge": 0.0}, "lowest_empty_state_shares": {"O": 0.57, "Si": 0.03, "Hf": 0.06, "In": 0.31, "Ge": 0.04}, "threshold_shift_V": 1.712, "largest_force_left_eV_per_angstrom": 0.075, "dopants": {"Ge": {"effective_coordination_number": 4.31, "oxygen_bond_angstrom": 1.789, "share_of_its_oxygens_on_Si": 0.11, "share_of_its_oxygens_on_Hf": 0.78}, "In": {"effective_coordination_number": 4.87, "oxygen_bond_angstrom": 2.142, "share_of_its_oxygens_on_Si": 0.56, "share_of_its_oxygens_on_Hf": 0.44}}, "Si_O_Si_bridges": 40, "oxygens_on_one_Si": 16, "O_O_bonds": 0}, "structure_from_the_learned_potentials": {"cell_angstrom": [10.5, 10.5, 29.0], "elements": "O O O O O O O O O Si O O Si Si O Si Si Si O O O O O O O Si O O O O O Si O O O O O O O O O O Si Si Si O Si O O O Si O O O Si Si O O Si Si Si O Si O Si Si O O Si O Si Si O Hf O O Hf Hf Hf O O Hf Hf O O O O Hf O O O O Hf Hf Hf Hf Hf O O O O Hf Hf O O O Hf O Hf O O O Hf Hf O O Hf O O Hf O Hf O O O Hf Hf O O O O O O Hf O O O O O O O O O O O O In O In Ge O O In In O O O In In O O O Ge O O", "tags": "011011101101010001010010001001110010000111001101111111010001000001001111211122121221111211221111112221122222122211212222221212211111221222121111111111111111111111111", "positions_angstrom": [[2.528, 2.356, 7.742], [3.976, 10.191, 12.045], [9.39, 10.377, 10.82], [9.384, 2.866, 5.469], [1.342, 6.768, 13.075], [1.141, 6.434, 10.563], [0.908, 2.175, 15.244], [5.701, 1.542, 8.127], [4.049, 2.066, 10.253], [1.871, 7.739, 9.95], [9.777, 0.232, 5.739], [8.334, 6.271, 11.947], [1.121, 2.605, 8.516], [9.052, 10.475, 12.388], [4.651, 5.591, 5.199], [5.046, 5.304, 8.354], [5.757, 1.38, 6.514], [9.937, 9.34, 9.712], [10.267, 6.33, 7.555], [7.084, 3.311, 12.921], [6.161, 8.542, 7.857], [0.676, 4.146, 8.359], [5.045, 6.423, 15.572], [8.3, 8.687, 6.187], [2.06, 7.514, 8.34], [2.782, 2.344, 6.123], [2.762, 1.718, 13.23], [6.246, 7.569, 5.414], [6.214, 5.723, 7.322], [7.085, 6.813, 9.724], [1.019, 9.133, 9.971], [8.523, 6.562, 10.376], [2.756, 3.814, 5.435], [6.211, 10.37, 6.04], [6.604, 2.082, 10.533], [10.495, 1.789, 7.674], [9.468, 9.701, 8.193], [2.093, 6.323, 6.03], [4.251, 1.66, 5.901], [9.296, 7.918, 10.093], [2.674, 4.692, 11.854], [5.596, 8.834, 10.415], [6.706, 8.83, 6.36], [8.045, 3.649, 6.056], [3.993, 0.716, 13.296], [5.386, 1.628, 13.105], [3.29, 5.213, 6.018], [10.165, 0.906, 13.144], [1.119, 2.158, 10.037], [4.692, 6.68, 9.136], [0.836, 6.817, 14.615], [5.52, 4.028, 9.199], [7.631, 0.721, 12.513], [6.935, 8.113, 19.569], [1.117, 7.121, 7.069], [6.69, 1.962, 12.112], [1.428, 1.684, 5.475], [7.371, 4.934, 5.227], [9.78, 4.975, 8.321], [1.324, 5.553, 11.957], [6.162, 5.963, 5.716], [6.855, 2.518, 6.079], [9.676, 9.382, 6.623], [8.59, 4.231, 7.496], [10.389, 1.69, 6.043], [5.894, 7.763, 9.23], [3.717, 4.89, 7.548], [0.492, 8.458, 6.377], [4.43, 8.75, 11.542], [9.177, 5.244, 9.768], [5.373, 2.418, 9.483], [10.028, 1.679, 14.581], [3.472, 9.181, 23.801], [3.35, 6.06, 16.788], [3.26, 2.676, 19.584], [2.425, 0.974, 17.586], [1.723, 2.78, 23.37], [1.724, 8.029, 23.368], [2.018, 4.35, 19.305], [6.975, 6.74, 23.737], [1.575, 9.445, 18.953], [3.472, 5.365, 22.27], [5.223, 8.028, 23.369], [5.08, 0.26, 18.176], [0.516, 2.812, 19.489], [7.169, 0.351, 20.164], [6.55, 2.772, 19.264], [10.477, 0.115, 22.27], [7.197, 5.612, 14.195], [0.69, 8.314, 15.266], [10.471, 3.93, 23.794], [5.222, 9.495, 21.981], [1.626, 1.058, 19.565], [5.028, 1.542, 19.662], [2.639, 2.374, 16.138], [6.764, 4.472, 18.283], [6.297, 2.839, 14.844], [5.029, 5.668, 18.167], [10.474, 6.741, 23.737], [3.474, 1.49, 23.743], [1.724, 4.244, 21.979], [5.287, 6.934, 19.734], [3.466, 9.614, 18.149], [8.726, 9.499, 21.977], [1.725, 1.518, 21.789], [8.726, 6.77, 21.783], [8.723, 2.778, 23.363], [10.474, 9.182, 23.794], [8.384, 9.432, 19.391], [6.97, 3.929, 23.79], [5.22, 1.516, 21.783], [6.974, 1.489, 23.734], [8.967, 2.333, 19.727], [1.496, 7.548, 19.755], [5.223, 6.767, 21.785], [8.717, 4.188, 18.9], [5.222, 2.779, 23.364], [8.723, 4.247, 21.976], [8.729, 1.519, 21.781], [10.473, 5.364, 22.268], [1.726, 6.766, 21.785], [6.974, 0.113, 22.268], [10.183, 0.402, 20.109], [3.473, 3.932, 23.796], [9.788, 6.271, 14.732], [6.972, 5.364, 22.268], [3.473, 0.114, 22.274], [0.352, 5.557, 20.132], [3.437, 0.213, 20.19], [2.579, 4.03, 17.301], [3.413, 5.458, 20.243], [6.61, 4.209, 16.284], [1.726, 9.493, 21.977], [8.725, 8.031, 23.365], [6.872, 5.537, 20.128], [3.473, 6.739, 23.74], [10.474, 1.49, 23.74], [5.221, 4.246, 21.974], [3.659, 8.086, 19.533], [6.974, 9.18, 23.794], [4.391, 2.812, 15.373], [8.918, 2.856, 14.656], [8.275, 9.5, 17.352], [9.92, 8.014, 19.488], [0.123, 4.512, 12.289], [7.658, 6.266, 17.376], [8.877, 6.22, 19.5], [1.945, 6.343, 18.263], [8.979, 4.672, 13.453], [6.814, 6.153, 15.818], [3.178, 8.0, 10.884], [8.788, 9.032, 13.157], [4.829, 8.51, 15.0], [7.21, 7.509, 13.065], [7.079, 8.035, 15.184], [4.098, 10.391, 14.7], [9.424, 0.38, 15.484], [9.2, 8.602, 15.289], [2.487, 2.715, 11.408], [2.018, 6.007, 15.401], [3.649, 8.205, 16.744], [5.178, 8.04, 12.873], [8.152, 0.635, 16.685], [8.795, 1.542, 17.988], [6.773, 1.208, 15.857]]}, "structure_after_r2SCAN": {"cell_angstrom": [10.5, 10.5, 29.0], "elements": "O O O O O O O O O Si O O Si Si O Si Si Si O O O O O O O Si O O O O O Si O O O O O O O O O O Si Si Si O Si O O O Si O O O Si Si O O Si Si Si O Si O Si Si O O Si O Si Si O Hf O O Hf Hf Hf O O Hf Hf O O O O Hf O O O O Hf Hf Hf Hf Hf O O O O Hf Hf O O O Hf O Hf O O O Hf Hf O O Hf O O Hf O Hf O O O Hf Hf O O O O O O Hf O O O O O O O O O O O O In O In Ge O O In In O O O In In O O O Ge O O", "tags": "011011101101010001010010001001110010000111001101111111010001000001001111211122121221111211221111112221122222122211212222221212211111221222121111111111111111111111111", "positions_angstrom": [[2.528, 2.356, 7.742], [4.189, 10.344, 12.007], [9.38, 10.475, 10.807], [9.384, 2.866, 5.469], [1.319, 6.984, 13.045], [1.214, 6.529, 10.57], [0.914, 2.469, 15.113], [5.701, 1.542, 8.127], [4.05, 2.158, 10.259], [1.894, 7.839, 9.924], [9.777, 0.232, 5.739], [8.244, 6.332, 11.925], [1.121, 2.605, 8.516], [9.028, 10.638, 12.364], [4.651, 5.591, 5.199], [5.046, 5.304, 8.354], [5.757, 1.38, 6.514], [9.926, 9.401, 9.722], [10.267, 6.33, 7.555], [7.154, 3.508, 12.767], [6.161, 8.542, 7.857], [0.676, 4.146, 8.359], [4.947, 6.659, 15.56], [8.3, 8.687, 6.187], [2.06, 7.514, 8.34], [2.782, 2.344, 6.123], [2.757, 1.804, 13.14], [6.246, 7.569, 5.414], [6.214, 5.723, 7.322], [7.166, 6.81, 9.6], [1.011, 9.208, 9.941], [8.55, 6.605, 10.352], [2.756, 3.814, 5.435], [6.211, 10.37, 6.04], [6.616, 2.099, 10.493], [10.495, 1.789, 7.674], [9.468, 9.701, 8.193], [2.093, 6.323, 6.03], [4.251, 1.66, 5.901], [9.304, 7.993, 10.204], [2.732, 4.839, 11.948], [5.71, 8.801, 10.44], [6.706, 8.83, 6.36], [8.045, 3.649, 6.056], [4.056, 0.904, 13.228], [5.385, 1.915, 13.075], [3.29, 5.213, 6.018], [10.12, 1.108, 13.108], [1.128, 2.196, 10.052], [4.72, 6.667, 9.182], [0.728, 7.071, 14.552], [5.552, 4.044, 9.19], [7.602, 0.862, 12.526], [6.756, 8.563, 19.404], [1.117, 7.121, 7.069], [6.707, 2.116, 12.07], [1.428, 1.684, 5.475], [7.371, 4.934, 5.227], [9.78, 4.975, 8.321], [1.381, 5.711, 11.988], [6.162, 5.963, 5.716], [6.855, 2.518, 6.079], [9.676, 9.382, 6.623], [8.59, 4.231, 7.496], [10.389, 1.69, 6.043], [5.931, 7.745, 9.216], [3.717, 4.89, 7.548], [0.492, 8.458, 6.377], [4.487, 8.861, 11.506], [9.244, 5.286, 9.797], [5.378, 2.441, 9.461], [10.017, 1.944, 14.509], [3.309, 9.609, 23.749], [3.226, 6.387, 16.748], [3.118, 3.049, 19.538], [2.345, 1.362, 17.504], [1.56, 3.208, 23.319], [1.561, 8.457, 23.316], [1.875, 4.713, 19.241], [6.812, 7.168, 23.685], [1.426, 9.838, 18.842], [3.309, 5.793, 22.218], [5.06, 8.456, 23.317], [4.957, 0.602, 18.113], [0.364, 3.182, 19.371], [6.967, 0.711, 20.14], [6.412, 3.129, 19.292], [10.314, 0.544, 22.218], [7.052, 5.563, 14.238], [0.583, 8.563, 15.208], [10.308, 4.359, 23.742], [5.059, 9.924, 21.929], [1.496, 1.435, 19.483], [4.896, 1.873, 19.608], [2.597, 2.76, 16.045], [6.591, 4.832, 18.325], [6.219, 3.344, 14.683], [4.895, 6.072, 18.178], [10.311, 7.17, 23.685], [3.312, 1.919, 23.691], [1.561, 4.673, 21.927], [5.149, 7.384, 19.68], [3.322, 9.989, 18.025], [8.563, 9.928, 21.925], [1.562, 1.946, 21.737], [8.564, 7.198, 21.731], [8.56, 3.206, 23.312], [10.311, 9.611, 23.743], [8.204, 9.892, 19.181], [6.808, 4.357, 23.738], [5.057, 1.945, 21.731], [6.812, 1.918, 23.682], [8.814, 2.673, 19.684], [1.348, 7.938, 19.664], [5.06, 7.196, 21.733], [8.56, 4.501, 18.879], [5.059, 3.207, 23.312], [8.56, 4.676, 21.924], [8.566, 1.948, 21.729], [10.31, 5.792, 22.217], [1.563, 7.195, 21.733], [6.811, 0.541, 22.216], [10.06, 0.805, 20.088], [3.31, 4.36, 23.744], [9.676, 6.523, 14.622], [6.809, 5.793, 22.216], [3.31, 0.542, 22.222], [0.184, 5.989, 20.067], [3.288, 0.587, 20.133], [2.522, 4.38, 17.266], [3.214, 5.864, 20.195], [6.421, 4.48, 16.379], [1.563, 9.921, 21.925], [8.562, 8.46, 23.313], [6.749, 5.991, 20.093], [3.31, 7.168, 23.688], [10.311, 1.918, 23.688], [5.058, 4.674, 21.922], [3.484, 8.48, 19.458], [6.811, 9.609, 23.742], [4.296, 3.232, 15.214], [8.934, 3.133, 14.626], [8.022, 9.78, 17.098], [9.723, 8.455, 19.352], [0.185, 4.67, 12.318], [7.587, 6.545, 17.345], [8.744, 6.615, 19.37], [1.788, 6.711, 18.193], [8.974, 4.848, 13.376], [6.716, 6.339, 15.798], [3.204, 8.196, 10.828], [8.75, 9.208, 13.16], [4.783, 8.7, 14.923], [7.197, 7.647, 13.003], [7.03, 8.117, 15.079], [4.177, 10.608, 14.65], [9.418, 0.71, 15.495], [9.095, 8.868, 15.288], [2.491, 2.885, 11.37], [1.88, 6.268, 15.386], [3.558, 8.525, 16.682], [5.142, 8.108, 12.858], [8.021, 0.979, 16.532], [8.537, 1.556, 18.096], [6.716, 1.711, 15.736]]}, "run_times": ["melt and quench of 2 cells with the learned potential PET-MAD, 64 runs (165 atoms): 2,403 to 6,592 s each on 4 vCPUs (AMD EPYC, Intel Xeon).", "r²SCAN relaxation, 128 runs (165 atoms): 144 to 1,420 s each on 16 vCPUs (AMD EPYC, Intel Xeon).", "HSE06 single point, 4 runs (165 atoms): 436 to 690 s each on 16 vCPUs (AMD EPYC, Intel Xeon)."]}